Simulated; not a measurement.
{"formula": "AgNi6S8", "space_group": "R-3", "property": "magnetic ground state among collinear orders", "method": {"name": "r²SCAN", "program": "dft", "known_error": "On metals of V to Ni other than oxides and halides in our tests, it told rightly whether a magnet has a net moment or is an antiferromagnet in 82 of 96, made strong magnets' net moments 14% too large on average, and gave moments to 13 of 22 that have no magnetic order. Its competing phases and elements may have used any of our builds. Put on one zero, their energies agreed within 0.13 meV per atom in nine of ten, but about one magnetic run in fifty ended in another state."}, "notes": ["The moments are spins alone, and a site's is that within a sphere whose radius is about 0.4 of its atom's shortest bond.", "A label such as S1 counts that element's sites, in the structure's order.", "The polarisation is averaged over about 0.1 eV.", "Moments that are too large can reverse the polarisation's sign, as they do in iron.", "In our tests r²SCAN made most magnetic metals' net moments too large, a few by over half. A weak moment can be several times too large, and even a large one may not be real.", "Without a U, r²SCAN can turn an insulating sulfide or selenide with moments into a metal, as r²SCAN did GaV₄S₈ in our tests, though most such metals had no gap in HSE06 either."], "caution": "Some of these results are doubtful; see the notes after them.", "values": {"magnetic_order": "ferromagnetic", "kind_of_order_is_decided_in_this_method": false, "net_moment_μB_per_formula_unit": 2.46, "magnetisation_T": 0.12, "site_moments_μB": {"Ni": 0.32, "S1": 0.06, "S2": 0.04}, "spin_polarisation_at_fermi_level_percent": 32, "list_of_orders": [{"order": "parallel spins", "energy_meV_per_magnetic_atom": 0}, {"order": "spins opposed in none of the Ni–Ni pairs at 2.80 Å, none at 2.87 Å, all at 2.91 Å, none at 4.15 Å and all at 4.17 Å", "energy_meV_per_magnetic_atom": 3.9}, {"order": "spins opposed in none of the Ni–Ni pairs at 2.80 Å, none at 2.87 Å, none at 2.91 Å, 1/4 at 4.15 Å and 1/4 at 4.17 Å (0.3 μB on only 5/6 of the Ni)", "energy_meV_per_magnetic_atom": 8.7}, {"order": "spins opposed in all of the Ni–Ni pairs at 2.80 Å, none at 2.87 Å, none at 2.91 Å, all at 4.15 Å and all at 4.17 Å", "energy_meV_per_magnetic_atom": 13.4}]}, "structure": {"cell": {"a": 9.092, "c": 10.191}, "sites": [["Ag", "3a", 0, 0, 0], ["Ni", "18f", 0.0207, 0.1914, 0.3825], ["S", "6c", 0, 0, 0.2385], ["S", "18f", 0.0377, 0.4075, 0.2507]], "relaxed_in": "r²SCAN", "starting_structure": "a calculated one from the Alexandria database"}, "ground_state": {"method": "r²SCAN", "program": "dft", "energy_above_hull_meV_per_atom": 89}, "notes_on_the_results": {"notes": ["By their coarse meshes of k-points, the list's energies can be several meV off.", "The magnetic order is undecided, since the lowest states are too close to rank with confidence. One of them has opposed spins and no net moment, and the values are for another. DFT often gives a metal weak moments that the real one lacks, so this one's may not be real.", "This is the lowest state found from 13 collinear starts. The list's distances and energies, per Ni, are from rougher runs with fewer k-points, on the structure relaxed from parallel spins. With the two compared states relaxed and with the full k-points, the best other state lies 3.4 meV per Ni higher. The list leaves out further states, from +15.7 up."]}}